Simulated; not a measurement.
{"material": "Si₀.₆₈₇₅Ge₀.₃₁₂₅/Si₀.₂₅Ge₀.₇₅ on Si₀.₈₁₂₅Ge₀.₁₈₇₅(001)", "family": "junctions of silicon, germanium and tin", "design": {"substrate": "Si0.8125Ge0.1875", "face": "001", "first": "Si0.6875Ge0.3125", "second": "Si0.25Ge0.75"}, "junction": "Si₀.₆₈₇₅Ge₀.₃₁₂₅/Si₀.₂₅Ge₀.₇₅ on Si₀.₈₁₂₅Ge₀.₁₈₇₅(001)", "substrate": "Si0.8125Ge0.1875", "face": "001", "method": "VASP. Each layer is strained to the substrate's lattice and relaxed in r²SCAN+rVV10. Its band edges are HSE06's, plus the shift that spin–orbit coupling gives the valence edge in r²SCAN. A superlattice of the two, relaxed in r²SCAN, lines them up. An alloy's conduction edge is the centre of its lowest unfolded valley. Its valence edge comes from the centre of its cell's three top levels, split again by the standard three-band formula, with its parents' calculated splitting under this strain and the cell's own strength of spin–orbit coupling.", "check_against_measurements": {"summary": "Against 19 measured junctions on (001), the barrier for holes missed by 0.10 eV on average, which passed narrowly. Most were measured by only one laboratory each, 17 have pure silicon as one side, and only three differ in tin, by up to 10%. The four barriers for electrons all join silicon to alloys with at most 35% germanium, so those in germanium-rich or tin alloys are unchecked, as are junctions of germanium with its tin alloys, the (110) face and the gaps.", "properties": {"barrier for holes": {"bar": "met", "least_change_taken_as_resolved": "0.2 eV"}, "barrier for electrons": {"bar": "missed, with only four measured junctions against the six needed, though those were 0.05 eV off on average", "least_change_taken_as_resolved": "0.2 eV"}}}, "limits": "The atoms are at rest and the interfaces abrupt. Each layer is taken as coherent and uniform, whether or not it could be grown so. This method's gaps are mostly too small, by up to about 0.3 eV in cubic III–V compounds, 0.5 in cubic II–VI ones and 0.9 in ZnO, so it can close a narrow gap that is really open. Against the centre of the top levels in cells of 256 atoms, in r²SCAN without spin–orbit coupling, an alloy's valence edge was mostly within 0.04 eV, but up to 0.12 too low in alloys of very unlike anions, whose highest, partly localised level lay up to 0.18 above it. The small cell also mixes the valleys, so the conduction edge can lie 0.3 eV above the cell's lowest level, and is then uncertain by about 0.1.", "definition": "A barrier is the step in energy that a carrier meets in passing from the first layer into the second, as the mean of the superlattice's two interfaces. For electrons it is the second layer's conduction edge less the first's, and for holes the first layer's valence edge less the second's.", "barriers_eV": {"HSE06": {"electrons": 0.169, "holes": -0.423}, "HSE06 with spin–orbit coupling": {"electrons": 0.169, "holes": -0.458}}, "alignment_as_calculated": "of type II, with electrons in the first layer and holes in the second, whose edges lie 0.53 eV apart, though its smaller barrier is near enough to zero for the method's error to change the type", "first_layer": {"material": "Si0.6875Ge0.3125", "cell": "one special quasirandom structure of 32 atoms", "unstrained_a_by_Vegards_law_A": 5.5, "mean_strain_in_plane_percent": -0.49, "strain_along_growth_axis_percent": 0.13, "mean_tensile_stress_in_plane_GPa": -0.6, "mean_bond_lengths_A": {"Ge–Ge": 2.425, "Si–Ge": 2.388, "Si–Si": 2.353}, "band_gap_eV": {"HSE06": 1.031, "HSE06 with spin–orbit coupling": 0.987}, "HSE06_valleys_above_conduction_edge_eV": {"Δ": [0.0, 0.0, 0.03], "X": [0.11, 0.1, 0.13], "L": [0.71, 0.73, 0.73, 0.72], "Γ": [2.07]}, "splitting_of_top_two_valence_bands_from_its_parents_under_this_strain_eV": 0.038, "small_cells_own_highest_level_above_the_valence_edge_eV": -0.001, "structure_before_relaxing": {"cell_A": [[7.74, 0.0, 0.0], [0.0, 7.74, 0.0], [0.0, 0.0, 11.051]], "symbols": ["Si", "Si", "Ge", "Si", "Ge", "Si", "Si", "Si", "Si", "Si", "Si", "Si", "Si", "Ge", "Si", "Si", "Ge", "Si", "Ge", "Si", "Si", "Si", "Si", "Si", "Si", "Ge", "Ge", "Ge", "Ge", "Ge", "Si", "Si"], "positions_A": [[0.0, 0.0, 0.691], [1.935, 0.0, 2.072], [1.935, 1.935, 3.453], [0.0, 1.935, 4.835], [0.0, 0.0, 6.216], [1.935, 0.0, 7.598], [1.935, 1.935, 8.979], [0.0, 1.935, 10.36], [0.0, 3.87, 0.691], [1.935, 3.87, 2.072], [1.935, 5.805, 3.453], [0.0, 5.805, 4.835], [0.0, 3.87, 6.216], [1.935, 3.87, 7.598], [1.935, 5.805, 8.979], [0.0, 5.805, 10.36], [3.87, 0.0, 0.691], [5.805, 0.0, 2.072], [5.805, 1.935, 3.453], [3.87, 1.935, 4.835], [3.87, 0.0, 6.216], [5.805, 0.0, 7.598], [5.805, 1.935, 8.979], [3.87, 1.935, 10.36], [3.87, 3.87, 0.691], [5.805, 3.87, 2.072], [5.805, 5.805, 3.453], [3.87, 5.805, 4.835], [3.87, 3.87, 6.216], [5.805, 3.87, 7.598], [5.805, 5.805, 8.979], [3.87, 5.805, 10.36]]}, "structure_after_relaxing": {"cell_A": [[7.74, 0.0, 0.0], [0.0, 7.74, 0.0], [0.0, 0.0, 11.014]], "symbols": ["Si", "Si", "Ge", "Si", "Ge", "Si", "Si", "Si", "Si", "Si", "Si", "Si", "Si", "Ge", "Si", "Si", "Ge", "Si", "Ge", "Si", "Si", "Si", "Si", "Si", "Si", "Ge", "Ge", "Ge", "Ge", "Ge", "Si", "Si"], "positions_A": [[0.004, 0.001, 0.679], [1.903, -0.02, 2.056], [1.931, 1.934, 3.431], [0.005, 1.951, 4.839], [0.007, -0.003, 6.218], [1.955, 0.004, 7.609], [1.928, 1.91, 8.974], [0.007, 1.921, 10.331], [0.027, 3.87, 0.647], [1.933, 3.889, 2.033], [1.906, 5.805, 3.409], [0.029, 5.789, 4.818], [0.005, 3.873, 6.171], [1.903, 3.867, 7.604], [1.932, 5.83, 8.969], [0.003, 5.819, 10.326], [3.866, -0.004, 0.685], [5.836, 0.004, 2.036], [5.809, 1.909, 3.455], [3.865, 1.9, 4.834], [3.863, 0.021, 6.239], [5.785, 0.001, 7.604], [5.811, 1.915, 8.979], [3.862, 1.951, 10.312], [3.841, 3.873, 0.651], [5.804, 3.865, 2.012], [5.835, 5.829, 3.431], [3.841, 5.843, 4.812], [3.867, 3.849, 6.19], [5.839, 3.871, 7.598], [5.808, 5.826, 8.974], [3.866, 5.788, 10.306]]}}, "second_layer": {"material": "Si0.25Ge0.75", "cell": "one special quasirandom structure of 32 atoms", "unstrained_a_by_Vegards_law_A": 5.596, "mean_strain_in_plane_percent": -2.2, "strain_along_growth_axis_percent": 1.39, "mean_tensile_stress_in_plane_GPa": -3.5, "mean_bond_lengths_A": {"Ge–Ge": 2.418, "Si–Ge": 2.38, "Si–Si": 2.344}, "band_gap_eV": {"HSE06": 0.778, "HSE06 with spin–orbit coupling": 0.699}, "HSE06_valleys_above_conduction_edge_eV": {"Δ": [0.0, 0.0, 0.31], "X": [0.14, 0.14, 0.4], "L": [0.3, 0.31, 0.3, 0.31], "Γ": [1.09]}, "splitting_of_top_two_valence_bands_from_its_parents_under_this_strain_eV": 0.116, "small_cells_own_highest_level_above_the_valence_edge_eV": -0.004, "structure_before_relaxing": {"cell_A": [[7.74, 0.0, 0.0], [0.0, 7.74, 0.0], [0.0, 0.0, 11.428]], "symbols": ["Ge", "Ge", "Ge", "Ge", "Si", "Ge", "Ge", "Ge", "Ge", "Ge", "Ge", "Ge", "Si", "Si", "Ge", "Ge", "Ge", "Ge", "Ge", "Si", "Ge", "Ge", "Ge", "Ge", "Ge", "Ge", "Si", "Ge", "Si", "Ge", "Si", "Si"], "positions_A": [[0.0, 0.0, 0.714], [1.935, 0.0, 2.143], [1.935, 1.935, 3.571], [0.0, 1.935, 5.0], [0.0, 0.0, 6.428], [1.935, 0.0, 7.857], [1.935, 1.935, 9.285], [0.0, 1.935, 10.714], [0.0, 3.87, 0.714], [1.935, 3.87, 2.143], [1.935, 5.805, 3.571], [0.0, 5.805, 5.0], [0.0, 3.87, 6.428], [1.935, 3.87, 7.857], [1.935, 5.805, 9.285], [0.0, 5.805, 10.714], [3.87, 0.0, 0.714], [5.805, 0.0, 2.143], [5.805, 1.935, 3.571], [3.87, 1.935, 5.0], [3.87, 0.0, 6.428], [5.805, 0.0, 7.857], [5.805, 1.935, 9.285], [3.87, 1.935, 10.714], [3.87, 3.87, 0.714], [5.805, 3.87, 2.143], [5.805, 5.805, 3.571], [3.87, 5.805, 5.0], [3.87, 3.87, 6.428], [5.805, 3.87, 7.857], [5.805, 5.805, 9.285], [3.87, 5.805, 10.714]]}, "structure_after_relaxing": {"cell_A": [[7.74, 0.0, 0.0], [0.0, 7.74, 0.0], [0.0, 0.0, 11.347]], "symbols": ["Ge", "Ge", "Ge", "Ge", "Si", "Ge", "Ge", "Ge", "Ge", "Ge", "Ge", "Ge", "Si", "Si", "Ge", "Ge", "Ge", "Ge", "Ge", "Si", "Ge", "Ge", "Ge", "Ge", "Ge", "Ge", "Si", "Ge", "Si", "Ge", "Si", "Si"], "positions_A": [[-0.004, -0.004, 0.71], [1.944, -0.002, 2.133], [1.962, 1.94, 3.584], [-0.001, 1.939, 5.024], [-0.009, -0.013, 6.39], [1.916, -0.006, 7.773], [1.932, 1.966, 9.176], [0.001, 1.942, 10.63], [-0.008, 3.875, 0.714], [1.939, 3.873, 2.128], [1.93, 5.802, 3.564], [-0.024, 5.801, 4.994], [0.016, 3.882, 6.41], [1.941, 3.877, 7.751], [1.963, 5.774, 9.195], [-0.022, 5.798, 10.602], [3.876, -0.035, 0.68], [5.797, -0.025, 2.163], [5.779, 1.943, 3.589], [3.871, 1.965, 4.999], [3.878, 0.017, 6.36], [5.823, -0.03, 7.801], [5.807, 1.938, 9.199], [3.869, 1.939, 10.626], [3.879, 3.905, 0.687], [5.802, 3.897, 2.158], [5.809, 5.798, 3.57], [3.893, 5.773, 4.969], [3.853, 3.854, 6.384], [5.797, 3.897, 7.779], [5.78, 5.799, 9.217], [3.892, 5.801, 10.598]]}}, "superlattice_before_relaxing": {"cell_A": [[7.74, 0.0, 0.0], [0.0, 7.74, 0.0], [0.0, 0.0, 33.542]], "symbols": ["Si", "Si", "Ge", "Si", "Ge", "Si", "Si", "Si", "Si", "Si", "Si", "Si", "Si", "Ge", "Si", "Si", "Ge", "Si", "Ge", "Si", "Si", "Si", "Si", "Si", "Si", "Ge", "Ge", "Ge", "Ge", "Ge", "Si", "Si", "Si", "Si", "Ge", "Si", "Si", "Si", "Si", "Si", "Ge", "Si", "Ge", "Si", "Si", "Ge", "Ge", "Ge", "Ge", "Ge", "Ge", "Ge", "Si", "Ge", "Ge", "Ge", "Ge", "Ge", "Ge", "Ge", "Si", "Si", "Ge", "Ge", "Ge", "Ge", "Ge", "Si", "Ge", "Ge", "Ge", "Ge", "Ge", "Ge", "Si", "Ge", "Si", "Ge", "Si", "Si", "Ge", "Ge", "Ge", "Ge", "Ge", "Ge", "Ge", "Ge", "Ge", "Ge", "Ge", "Si", "Ge", "Ge", "Si", "Ge"], "positions_A": [[0.004, 0.001, 0.679], [1.903, 7.72, 2.056], [1.931, 1.934, 3.431], [0.005, 1.951, 4.839], [0.007, 7.737, 6.218], [1.955, 0.004, 7.609], [1.928, 1.91, 8.974], [0.007, 1.921, 10.331], [0.027, 3.87, 0.647], [1.933, 3.889, 2.033], [1.906, 5.805, 3.409], [0.029, 5.789, 4.818], [0.005, 3.873, 6.171], [1.903, 3.867, 7.604], [1.932, 5.83, 8.969], [0.003, 5.819, 10.326], [3.866, 7.736, 0.685], [5.836, 0.004, 2.036], [5.809, 1.909, 3.455], [3.865, 1.9, 4.834], [3.863, 0.021, 6.239], [5.785, 0.001, 7.604], [5.811, 1.915, 8.979], [3.862, 1.951, 10.312], [3.841, 3.873, 0.651], [5.804, 3.865, 2.012], [5.835, 5.829, 3.431], [3.841, 5.843, 4.812], [3.867, 3.849, 6.19], [5.839, 3.871, 7.598], [5.808, 5.826, 8.974], [3.866, 5.788, 10.306], [0.004, 0.001, 11.693], [1.903, 7.72, 13.07], [1.931, 1.934, 14.445], [0.005, 1.951, 15.853], [0.027, 3.87, 11.661], [1.933, 3.889, 13.048], [1.906, 5.805, 14.424], [0.029, 5.789, 15.833], [3.866, 7.736, 11.699], [5.836, 0.004, 13.05], [5.809, 1.909, 14.469], [3.865, 1.9, 15.848], [3.841, 3.873, 11.666], [5.804, 3.865, 13.026], [5.835, 5.829, 14.445], [3.841, 5.843, 15.826], [7.736, 7.736, 17.232], [1.944, 7.738, 18.655], [1.962, 1.94, 20.105], [7.739, 1.939, 21.546], [7.731, 7.727, 22.911], [1.916, 7.734, 24.294], [1.932, 1.966, 25.697], [0.001, 1.942, 27.151], [7.732, 3.875, 17.236], [1.939, 3.873, 18.65], [1.93, 5.802, 20.085], [7.716, 5.801, 21.515], [0.016, 3.882, 22.932], [1.941, 3.877, 24.273], [1.963, 5.774, 25.717], [7.718, 5.798, 27.124], [3.876, 7.705, 17.202], [5.797, 7.715, 18.685], [5.779, 1.943, 20.11], [3.871, 1.965, 21.521], [3.878, 0.017, 22.881], [5.823, 7.71, 24.323], [5.807, 1.938, 25.721], [3.869, 1.939, 27.148], [3.879, 3.905, 17.208], [5.802, 3.897, 18.679], [5.809, 5.798, 20.091], [3.893, 5.773, 21.49], [3.853, 3.854, 22.905], [5.797, 3.897, 24.3], [5.78, 5.799, 25.738], [3.892, 5.801, 27.119], [7.736, 7.736, 28.579], [1.944, 7.738, 30.002], [1.962, 1.94, 31.452], [7.739, 1.939, 32.893], [7.732, 3.875, 28.583], [1.939, 3.873, 29.997], [1.93, 5.802, 31.433], [7.716, 5.801, 32.862], [3.876, 7.705, 28.549], [5.797, 7.715, 30.032], [5.779, 1.943, 31.457], [3.871, 1.965, 32.868], [3.879, 3.905, 28.556], [5.802, 3.897, 30.026], [5.809, 5.798, 31.439], [3.893, 5.773, 32.838]]}, "superlattice_after_relaxing": {"cell_A": [[7.74, 0.0, 0.0], [0.0, 7.74, 0.0], [0.0, 0.0, 33.542]], "symbols": ["Si", "Si", "Ge", "Si", "Ge", "Si", "Si", "Si", "Si", "Si", "Si", "Si", "Si", "Ge", "Si", "Si", "Ge", "Si", "Ge", "Si", "Si", "Si", "Si", "Si", "Si", "Ge", "Ge", "Ge", "Ge", "Ge", "Si", "Si", "Si", "Si", "Ge", "Si", "Si", "Si", "Si", "Si", "Ge", "Si", "Ge", "Si", "Si", "Ge", "Ge", "Ge", "Ge", "Ge", "Ge", "Ge", "Si", "Ge", "Ge", "Ge", "Ge", "Ge", "Ge", "Ge", "Si", "Si", "Ge", "Ge", "Ge", "Ge", "Ge", "Si", "Ge", "Ge", "Ge", "Ge", "Ge", "Ge", "Si", "Ge", "Si", "Ge", "Si", "Si", "Ge", "Ge", "Ge", "Ge", "Ge", "Ge", "Ge", "Ge", "Ge", "Ge", "Ge", "Si", "Ge", "Ge", "Si", "Ge"], "positions_A": [[0.002, 0.002, 0.704], [1.903, 7.719, 2.071], [1.93, 1.932, 3.45], [0.008, 1.95, 4.858], [0.008, 7.735, 6.231], [1.955, 0.003, 7.618], [1.928, 1.91, 8.978], [0.007, 1.919, 10.329], [0.025, 3.868, 0.697], [1.938, 3.89, 2.059], [1.91, 5.807, 3.427], [0.028, 5.79, 4.828], [0.006, 3.875, 6.181], [1.901, 3.869, 7.613], [1.932, 5.832, 8.974], [0.004, 5.823, 10.327], [3.868, 7.758, 0.708], [5.837, 0.011, 2.056], [5.81, 1.905, 3.484], [3.862, 1.898, 4.853], [3.862, 0.022, 6.255], [5.785, 0.001, 7.613], [5.812, 1.915, 8.983], [3.862, 1.953, 10.311], [3.842, 3.852, 0.678], [5.799, 3.856, 2.043], [5.832, 5.832, 3.445], [3.84, 5.846, 4.829], [3.867, 3.85, 6.202], [5.84, 3.872, 7.606], [5.808, 5.828, 8.979], [3.866, 5.789, 10.306], [0.005, 0.003, 11.696], [1.908, 7.723, 13.068], [1.931, 1.94, 14.441], [-0.002, 1.935, 15.836], [0.029, 3.869, 11.647], [1.926, 3.889, 13.035], [1.903, 5.8, 14.41], [0.031, 5.805, 15.82], [3.865, 7.737, 11.694], [5.832, 0.003, 13.045], [5.808, 1.915, 14.452], [3.872, 1.933, 15.833], [3.839, 3.874, 11.663], [5.811, 3.867, 13.009], [5.84, 5.825, 14.433], [3.839, 5.809, 15.801], [7.744, 7.74, 17.218], [1.933, 7.755, 18.673], [1.948, 1.942, 20.128], [7.734, 1.94, 21.564], [7.73, 7.722, 22.911], [1.918, 7.732, 24.288], [1.933, 1.966, 25.69], [-0.0, 1.944, 27.143], [7.74, 3.87, 17.207], [1.929, 3.856, 18.656], [1.929, 5.799, 20.075], [7.716, 5.798, 21.508], [0.015, 3.887, 22.934], [1.943, 3.877, 24.267], [1.964, 5.772, 25.711], [7.717, 5.796, 27.116], [3.868, 7.762, 17.237], [5.808, 7.718, 18.685], [5.792, 1.946, 20.109], [3.876, 1.966, 21.515], [3.879, 0.015, 22.872], [5.82, 7.707, 24.319], [5.807, 1.939, 25.712], [3.87, 1.939, 27.139], [3.871, 3.851, 17.225], [5.812, 3.893, 18.667], [5.811, 5.795, 20.081], [3.893, 5.77, 21.479], [3.854, 3.854, 22.898], [5.795, 3.899, 24.296], [5.779, 5.797, 25.733], [3.893, 5.799, 27.11], [7.734, 7.735, 28.565], [1.945, 7.732, 29.98], [1.968, 1.933, 31.42], [7.753, 1.934, 32.855], [7.73, 3.874, 28.579], [1.943, 3.878, 29.986], [1.931, 5.807, 31.424], [7.715, 5.806, 32.852], [3.878, 7.702, 28.535], [5.796, 7.715, 30.019], [5.773, 1.937, 31.451], [3.857, 1.952, 32.857], [3.881, 3.906, 28.547], [5.799, 3.896, 30.024], [5.809, 5.804, 31.43], [3.893, 5.785, 32.83]]}, "run_times": ["r²SCAN+rVV10 relaxation of a strained layer in VASP, 2 runs (32 atoms): 1,278 to 1,859 s each on 16 vCPUs (Intel Xeon).", "r²SCAN and HSE06 levels of a strained layer in VASP, 2 runs (32 atoms): 950 to 4,025 s each on 16 vCPUs (AMD EPYC, Intel Xeon).", "r²SCAN levels of a strained layer, without and with spin–orbit coupling, in VASP, 2 runs (32 atoms): 430 to 729 s each on 16 vCPUs (Intel Xeon).", "r²SCAN relaxation of the superlattice in VASP (96 atoms): 846 s on 60 vCPUs (AMD EPYC)."]}